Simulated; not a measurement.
{"formula": "Rb2Y2PuS6", "space_group": "C2/m", "property": "altermagnetism and spin splitting", "method": {"name": "r²SCAN+rVV10", "program": "dft", "known_error": "Its classing of a given order agreed with a second analysis for all 137 antiferromagnets in our tests, so it is as sure as the calculated order and structure."}, "notes": ["These values belong to the calculated collinear order, which may well not be the real one, and another order would have others.", "The values leave out spin–orbit coupling.", "The remaining notes are on the crystal's structure and ground state.", "A partly filled 5f shell has several states in r²SCAN, and a calculation can end in one that is up to 0.1 eV per atom above the lowest, with another gap and another ranking of the magnetic orders.", "The moments on plutonium are the spins alone, without the orbital moment, which opposes the spin and is usually as large or larger. The real moments on plutonium, and their order, may be quite different, or they may vanish.", "r²SCAN puts the filled 5f levels of plutonium too high and the empty ones too low, so the real gap may be much wider than r²SCAN's.", "r²SCAN+rVV10 can choose the wrong magnetic order, or give one to a crystal that really has none."], "caution": "The crystal's structure or ground state is in some doubt; see the notes after the results.", "structure": {"cell": {"a": 6.92, "b": 12.022, "c": 8.089, "beta": 106.95}, "sites": [["Rb", "4g", 0, 0.1687, 0], ["Y", "4h", 0, 0.3337, 0.5], ["Pu", "2c", 0, 0, 0.5], ["S", "4i", 0.2626, 0, 0.3113], ["S", "8j", 0.2267, 0.165, 0.6885]], "relaxed_in": "r²SCAN+rVV10", "starting_structure": "a calculated one from the Alexandria database"}, "values": {"is_altermagnet": false, "largest_spin_moment_within_a_sphere_μB": 3.99}, "ground_state": {"method": "r²SCAN+rVV10", "program": "dft", "energy_above_hull_meV_per_atom": 22, "magnetic_order": "antiferromagnetic"}, "notes_on_the_results": {"notes": ["In the calculated order, spins are opposed in all of the Pu–Pu pairs at 6.92 Å and in half at 6.94 Å. The real crystal's pattern can be another.", "It isn't an altermagnet, since a translation takes one spin's atoms to the other's, which makes the two spins' bands the same at every k-point. None of the orders that were searched is one.", "The remaining notes are on the crystal's structure and ground state.", "In its magnetic order, a distortion strains the crystal by up to 0.4% and shifts atoms by up to 0.01 Å, which is averaged out in the structure that is given."]}}